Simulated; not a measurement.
{"formula": "CuGaCr4S8", "space_group": "F-43m", "property": "lattice thermal conductivity", "of": {"temperature_K": 600}, "method": {"name": "the phonons' Boltzmann equation with three-phonon, four-phonon and isotope scattering but none by spins, and wave-like tunnelling between branches, on forces from r²SCAN", "program": "The DFT code, phono3py 4.13 and FourPhonon 1.3, with our own scripts for the force constants", "known_error": "In our test of r²SCAN near 300 K on 44 crystals that are bonded in three dimensions, it lay typically 13% above single crystals' measured values and 50% above polycrystals', and one in ten was off by a factor of 2. None of those was a metal or a magnet, or held hydrogen."}, "notes": ["The crystal is taken as perfectly ordered, and any mixing of its elements on one kind of site, as in a solid solution, would usually lower the conductivity, and greatly if their masses differ widely.", "The conductivity is a mean over directions, for the perfect lattice as it is at 0 K, whether or not that survives to this temperature.", "The force constants were fitted to the forces in 28 randomly displaced supercells, with Born charges found by perturbation theory with PBEsol+U, on the crystal as relaxed in that, with a U of 2.8 eV on Cr.", "The strongest bonds set the cubic forces' share, which says little of a loosely held atom.", "The carriers' medians are weighted by the heat that each mode carries, and that of the free path needn't be the product of the other two. These medians follow whichever modes still carry the heat, so more scattering can raise them.", "Branches are counted from the lowest at each wavevector.", "The phonons' mesh has 729 wavevectors, and a listed mode's share of the heat is that of all its equivalent wavevectors together. The modes nearest Γ also stand for the longer waves that the mesh misses, so their shares, and those of the lowest frequencies, depend on the mesh.", "Tunnelling between branches is in the conductivity, and is left out of the shares of the heat and of the medians.", "An element's sites are numbered in the order in which the structure lists them.", "The heat capacity and the diffusivity too are the vibrations' alone.", "Wavevectors q are in the reciprocal axes of the conventional cell.", "The remaining notes are on the crystal's structure and ground state.", "r²SCAN can choose the wrong magnetic order, or give one to a crystal that really has none."], "caution": "The crystal's structure or ground state is in some doubt; see the notes after the results.", "structure": {"cell": {"a": 9.942}, "sites": [["Cu", "4a", 0, 0, 0], ["Ga", "4c", 0.25, 0.25, 0.25], ["Cr", "16e", 0.6283, 0.6283, 0.6283], ["S", "16e", 0.3831, 0.3831, 0.3831], ["S", "16e", 0.8669, 0.8669, 0.8669]], "relaxed_in": "r²SCAN", "starting_structure": "a calculated one from the Materials Project"}, "values": {"conductivity_W_per_m_K": 7.5, "isotopically_pure_conductivity_W_per_m_K": 7.5, "conductivity_in_100_nm_grains_W_per_m_K": 3.9, "frequency_below_which_heat_is_carried_in_100_nm_grains_cm-1": {"50%": 74, "90%": 164}, "percent_of_heat_by_the_lowest_three_branches_in_100_nm_grains": 77, "lattice_thermal_diffusivity_mm2_per_s": 3.3, "isochoric_heat_capacity_MJ_per_m3_K": 2.28, "heat_carriers": {"median_free_path_nm": 88, "median_speed_km_per_s": 3.2, "median_lifetime_ps": 26, "percent_of_heat_capacity_that_carries_half_the_heat": 0.48}, "frequency_below_which_heat_is_carried_cm-1": {"50%": 51, "90%": 137}, "percent_of_heat_by_frequency_cm-1": {"0 to 40": 29, "40 to 60": 31, "60 to 80": 17, "80 to 100": 9, "100 to 120": 2, "120 to 140": 1, "140 to 160": 4, "160 to 180": 2, "over 180": 4}, "percent_of_heat_by_branch": {"1": 32, "2": 38, "3": 19, "4": 1, "5": 0, "6": 0, "7 to 42": 11}, "modes_that_carry_the_most_heat": [{"branch": 3, "at": "q = (1/9, 1/9, 1/9)", "equivalent_wavevectors": 8, "frequency_cm-1": 42, "speed_km_per_s": 6.4, "lifetime_ps": 36, "percent_of_heat": 6.9}, {"branch": 1, "at": "q = (1/9, 1/9, 1/9)", "equivalent_wavevectors": 8, "frequency_cm-1": 21, "speed_km_per_s": 3.3, "lifetime_ps": 130, "percent_of_heat": 6.2}, {"branch": 2, "at": "q = (1/9, 1/9, 1/9)", "equivalent_wavevectors": 8, "frequency_cm-1": 21, "speed_km_per_s": 3.3, "lifetime_ps": 130, "percent_of_heat": 6.2}, {"branch": 1, "at": "q = (2/9, 0, 0)", "equivalent_wavevectors": 6, "frequency_cm-1": 26, "speed_km_per_s": 3.5, "lifetime_ps": 130, "percent_of_heat": 5.1}, {"branch": 2, "at": "q = (2/9, 0, 0)", "equivalent_wavevectors": 6, "frequency_cm-1": 26, "speed_km_per_s": 3.5, "lifetime_ps": 130, "percent_of_heat": 5.1}, {"branch": 2, "at": "q = (1/3, 1/9, 1/9)", "equivalent_wavevectors": 24, "frequency_cm-1": 42, "speed_km_per_s": 3.2, "lifetime_ps": 46, "percent_of_heat": 4.7}, {"branch": 2, "at": "q = (2/9, 2/9, 0)", "equivalent_wavevectors": 12, "frequency_cm-1": 37, "speed_km_per_s": 3.5, "lifetime_ps": 66, "percent_of_heat": 4.3}, {"branch": 1, "at": "q = (1/3, 1/9, 1/9)", "equivalent_wavevectors": 24, "frequency_cm-1": 42, "speed_km_per_s": 3.4, "lifetime_ps": 31, "percent_of_heat": 3.6}], "heat_capacity_weighted_anharmonic_linewidth_percent_of_frequency": 1.7, "cubic_forces_at_classical_thermal_displacements_percent_of_harmonic": 23, "four_phonon_percent_of_heat_carrying_phonons_scattering": 11, "tunnelling_percent_of_conductivity": 4}, "ground_state": {"method": "r²SCAN", "program": "dft", "energy_above_hull_meV_per_atom": 0, "magnetic_order": "antiferromagnetic"}, "notes_on_the_results": {"notes": ["The forces are those of the antiferromagnetic state that was calculated, at 0 K. Its spins then have less symmetry than the crystal, so the fit averages the force constants over their domains, and misses the harmonic forces by 2.8%. Heat that the spins carry is left out, and so is their scattering of phonons. That scattering would lower the lattice's part, above all where the spins are disordered. In our test at 300 K, MnF₂, MnO and MnTe, and NiO and Fe₂O₃ with a U, came out at 0.7 to 1.4 times their measured conductivities, but Cr₂O₃ at 3.4 times.", "The conductivity would be 12% higher without four-phonon scattering, and unchanged in the relaxation-time approximation.", "Our own correction for the longest sound waves, which phono3py's mesh samples poorly, gives 16% of the conductivity.", "The grains' walls are taken to scatter every phonon. The conductivity in grains includes 0.26 W/(m K) of tunnelling, which was calculated again with the walls' scattering added to the modes' widths.", "Tunnelling isn't calculated again for the mean values without four-phonon scattering and with one isotope of each element, but is held at 0.26 W/(m K).", "By the fitted force constants, the lowest optical mode at Γ is 122 cm⁻¹, with 77% of its kinetic energy on Cu and 13% on S; and the lowest mode of the waves that double the cell, at L, is 79 cm⁻¹, moving the atoms mostly across the wavevector, with 41% of its kinetic energy on S (24% on S2 and 17% on S1), 38% on Cr and 16% on Cu. A mode can be low because its atoms are heavy, so these shares needn't show which atom is held most loosely.", "A separate calculation of its harmonic spectrum, by frozen waves, found no imaginary mode at its own wavevectors.", "The remaining notes are on the crystal's structure and ground state.", "Without a U, the gap in r²SCAN of a compound with moments on an open d shell can be several times too narrow."]}, "run_times": {"this_property": ["Drawing of randomly displaced supercells: 2 s on 4 vCPUs (Intel Xeon).", "r²SCAN single point, 32 runs (spin-polarised): from 25 s (84 atoms, 4 k-points) to 3.4 min (140 atoms, 12 k-points) on 16 vCPUs (AMD EPYC), summing to 37 min.", "PBEsol+U single point (28 atoms, 36 k-points, spin-polarised): 35 s on 4 vCPUs (AMD EPYC).", "PBEsol+U single point, 2 runs (28 atoms, spin-polarised): 20 s (96 k-points) and 24 s (128 k-points) on 16 vCPUs (AMD EPYC).", "PBEsol+U relaxation (28 atoms, 36 k-points, spin-polarised, 5 steps): 23 s on 16 vCPUs (AMD EPYC).", "PBEsol+U single point with band energies, 2 runs (28 atoms, 96 k-points, spin-polarised): 23 s (bands at 3 k-points) and 42 s (bands at 39 k-points) on 16 vCPUs (AMD EPYC).", "PBEsol+U DFPT permittivity and Born charges with their ground state (28 atoms, 64 k-points, further k-points of its own for the field's response, spin-polarised): 2.2 min on 16 vCPUs (AMD EPYC).", "phono3py and FourPhonon, phonon Boltzmann transport with three-phonon scattering and randomly sampled four-phonon processes, after a fit of force constants to given forces (14 atoms, 729 three-phonon q-points): 1.7 min on 16 vCPUs (AMD EPYC).", "Together these used 11 vCPU-hours."]}}